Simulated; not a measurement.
{"formula": "CuHgInTe3", "space_group": "Cm", "property": "surface energy and work function", "of": {"face": "(2 0 -1)", "terminations": ["Te, with Cu at 0.49 Å beneath it as cut", "Hg, with Te at 0.24 Å beneath it as cut"]}, "method": {"name": "r²SCAN+rVV10 on a slab", "program": "dft", "known_error": "In our r²SCAN tests, work functions were 0.2 eV too low on average and up to 0.7 (37 faces of 16 crystals), and five elements' mean surface energies within 21% of measurement; compounds' are untested."}, "notes": ["The surface stress is rough: in our test on one face of a metal, it went from 0.8 to 1.9 N/m with the mesh and the thickness.", "The cut breaks 6.1 Hg–Te (2.83 Å) and 3.0 Cu–Te (2.58 Å) bonds per nm², for the two new faces together.", "The slab's two sides differ, so its energy and stress are their means, and any pair of numbers is in the order of the terminations.", "The slab is bare and stoichiometric. A learned potential (PET-OMat) chose its cut and starting positions, from which r²SCAN+rVV10 relaxed it, with its middle held. A reconstruction may have been missed, and no other thickness was tried.", "The values leave out spin–orbit coupling.", "The remaining notes are on the crystal's structure and ground state.", "r²SCAN+rVV10 puts Cu's and Ag's filled d levels too high, so such a compound's gap is typically 0.6 to 1.1 eV too narrow, and can close."], "caution": "Some of these results are doubtful; see the notes after them.", "structure": {"cell": {"a": 14.804, "b": 4.451, "c": 6.318, "beta": 115.28}, "sites": [["Cu", "2a", 0, 0, 0], ["Hg", "2a", 0.3403, 0, 0.3237], ["In", "2a", 0.6626, 0, 0.6389], ["Te", "2a", 0.1544, 0, 0.9096], ["Te", "2a", 0.5006, 0, 0.2007], ["Te", "2a", 0.845, 0, 0.605]], "relaxed_in": "r²SCAN+rVV10", "starting_structure": "a calculated one, made by putting other elements into a structure from the Materials Project or the Crystallography Open Database and relaxing it with the learned potential PET-OMat", "slab": {"atoms": 36, "thickness_A": 17.1, "surface_cell": {"a": 7.73, "b": 8.9, "gamma": 106.7}}}, "values": {"mean_surface_energy_J_per_m2": 0.47, "work_function_eV": [4.33, 4.82], "mean_tensile_surface_stress_averaged_over_directions_N_per_m": 0.3, "outer_atoms_move_out_from_slab_middle_A": [{"Te": 0.04}, {"Hg": -0.37}]}, "ground_state": {"method": "r²SCAN+rVV10", "program": "dft", "energy_above_hull_meV_per_atom": 4, "magnetic_order": "none"}, "notes_on_the_results": {"notes": ["Relaxing forms new Hg–Hg bonds of 2.68 Å, and doubles the face's cell.", "It moves Hg atoms by up to 1.0 Å, so the values are of a face that has rearranged, and may no longer end as it was cut.", "The slab has a gap of 0.14 eV, at whose middle the Fermi level is taken.", "Another cut of this face gives 0.42 J/m², as the mean of its two sides."]}, "run_times": {"this_property": ["The learned potential PET-OMat, first guess at the structure, which DFT may not use (6 atoms): 9 s on 4 vCPUs (AMD EPYC).", "The learned potential PET-OMat, screening and relaxations of candidate slabs, 3 runs (at most 112 atoms): from 36 s (1 face) to 3.7 min (14 faces) on 16 vCPUs, summing to 5.3 min.", "r²SCAN+rVV10 relaxation in a fixed cell, 3 runs (cell with vacuum): from 30 s (12 atoms, 54 k-points, 5 steps) to 3.6 min (36 atoms, 25 k-points, 10 steps) on 16 vCPUs, summing to 6.4 min.", "r²SCAN+rVV10 relaxation in a fixed cell, 2 runs (cell with vacuum): 5 s (12 atoms, 54 k-points, 4 steps) and 9 s (36 atoms, 25 k-points, 7 steps) on one H100 GPU.", "r²SCAN+rVV10 single point, 4 runs: from 5 s (6 atoms, 1,350 k-points) to 7 s (36 atoms, 49 k-points, cell with vacuum) on one H100 GPU, summing to 25 s.", "r²SCAN+rVV10 single point, 3 runs: from 63 s to 3.0 min (both of those: 12 atoms, 117 k-points, cell with vacuum) on 4 vCPUs (Intel Xeon), summing to 7.0 min.", "r²SCAN+rVV10 single point (36 atoms, 49 k-points, cell with vacuum): 2.6 min on 16 vCPUs (AMD EPYC).", "r²SCAN+rVV10 single point with band energies (30 atoms, 45 k-points, bands at 17 k-points, cell with vacuum): 7 s on one H100 GPU.", "r²SCAN+rVV10 single point with band energies, 2 runs (36 atoms, 49 k-points, bands at 20 k-points, cell with vacuum): 3.4 to 3.8 min each on 16 vCPUs (AMD EPYC).", "Together these used 6.2 vCPU-hours and 46 s of an H100.", "These runs were for 5 cuts of its faces together."]}}